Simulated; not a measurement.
{"formula": "TiMnRhPt", "space_group": "F-43m", "property": "plasma frequency and Fermi velocity", "method": {"name": "r²SCAN", "program": "The DFT code and BoltzTraP2 26.3.1", "known_error": "In our tests on 28 metals, its plasma frequencies missed the measured ones by 13% in the median and were mostly too high, most of all in the magnets Fe and FeSn, at 1.7 and 2.6 times the measured."}, "notes": ["BoltzTraP2 interpolated the bands from 120 irreducible k-points. The sums over the Fermi surface are at 300 K, without spin–orbit coupling. The plasma frequency is Drude's, unscreened. All electrons are taken to have one mean free path λ, which isn't calculated. Correlations that make electrons heavier are left out.", "These are the figures of the magnetic order that is given, and can change much with that order.", "The remaining notes are on the crystal's structure and ground state.", "r²SCAN can give a metal moments that are too large, or that the real one lacks, and can choose the wrong order."], "caution": "The crystal's structure or ground state is in some doubt; see the notes after the results.", "values": {"plasma_frequency_eV": 4.38, "rms_fermi_velocity_1e5_m_per_s": 3.88, "resistivity_times_mean_free_path_1e-16_ohm_m2": 10.7, "spin_polarisation_of_current_percent": 14}, "structure": {"cell": {"a": 6.197}, "sites": [["Ti", "4a", 0, 0, 0], ["Mn", "4b", 0.5, 0.5, 0.5], ["Rh", "4c", 0.25, 0.25, 0.25], ["Pt", "4d", 0.75, 0.75, 0.75]], "relaxed_in": "r²SCAN", "starting_structure": "a calculated one from the Alexandria database"}, "ground_state": {"method": "r²SCAN", "program": "dft", "energy_above_hull_meV_per_atom": 57, "magnetic_order": "ferromagnetic", "kind_of_order_is_decided_in_this_method": false}, "notes_on_the_results": {"notes": ["The mean plasma frequency is 3.30 eV for the majority spin and 2.88 eV for the minority spin, which add in squares. In these sums the two spins have 0.36 and 0.37 states per eV and atom, with root-mean-square velocities of 4.16 and 3.59 × 10⁵ m/s. With one relaxation time, the current's spin polarisation is 14%, in favour of the majority spin.", "The remaining notes are on the crystal's structure and ground state.", "The search of magnetic orders also led to another form, with space group I-4m2 and 14.84 Å³ per atom, which is 5 meV per atom lower.", "The magnetic order is undecided, since the lowest states are too close to rank with confidence."]}, "run_times": {"this_property": ["r²SCAN single point with band energies, 3 runs (4 atoms, 15×15×15 k-mesh, spin-polarised): from 22 s (bands at 56 k-points) to 45 s (bands at 320 k-points) on 4 vCPUs (AMD EPYC), summing to 95 s.", "BoltzTraP2, band interpolation and Boltzmann transport, 2 runs (4 atoms, 9 bands): 9 s (56 irreducible k-points) and 10 s (120 irreducible k-points) on 4 vCPUs (Intel Xeon).", "Together these used 7.6 vCPU-minutes."]}}